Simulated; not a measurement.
{"formula": "Ca2Mn2N3", "space_group": "C2/m", "property": "relaxed structure and formation energy", "method": {"name": "r²SCAN", "program": "dft", "known_error": "On magnetic metals in our tests, it missed measured formation enthalpies by 0.08 eV per atom and volumes by 2% on average. Its competing phases and elements may have used any of our builds. Put on one zero, their energies agreed within 0.13 meV per atom in nine of ten, but about one magnetic run in fifty ended in another state."}, "notes": ["A learned potential took the relaxation's first steps, and DFT finished it. No distortion of lower symmetry was looked for, except any that an order of spins or orbitals brings, so the crystal may be unstable against one.", "The hull is built from a list of measured and predicted phases of these elements, in the same method. Most of those were relaxed by a learned potential and then loosely by DFT, which in a few left the potential's cell as it was.", "In our tests the cohesive energies of 22 transition metals missed by 0.4 eV per atom on average, and a compound carries its elements' errors in proportion.", "The states at the Fermi level are averaged over about 0.1 eV.", "A label such as N1 counts that element's sites, in the structure's order.", "The formation energy is relative to fcc Ca, antiferromagnetic δ-Mn (lower in r²SCAN than its usual form) and N₂ molecules.", "Our list of phases has no other structure of this formula, so none was compared.", "r²SCAN can give a metal moments that are too large, or that the real one lacks, and can choose the wrong order."], "caution": "Some of these results are doubtful; see the notes after them.", "values": {"formation_energy_eV_per_atom": -0.899, "energy_above_hull_meV_per_atom": 10, "cohesive_energy_eV_per_atom": 4.47, "band_gap_eV": 0.0, "states_at_fermi_level_per_eV_per_atom": 0.13, "unenhanced_sommerfeld_coefficient_mJ_per_K2_per_mol_of_atoms": 0.31, "density_g_per_cm3": 4.14, "volume_Å3_per_atom": 13.3, "magnetic_order": "antiferromagnetic", "kind_of_order_is_decided_in_this_method": true, "net_moment_μB_per_formula_unit": 0.0, "dimensions_of_bonding": 3, "is_polar": false, "nearest_neighbours_Å": {"Mn–N": 1.9, "Ca–N": 2.4}, "neighbours": {"Ca": "5 N (1 at 2.40, 2 at 2.45 and 2 at 2.56 Å)", "Mn": "4 N (1 at 1.90, 2 at 1.98 and 1 at 2.07 Å) and 2 Mn at 2.68 Å [MnN₄, with angles of 96, 97, 110 and 123°]", "N1": "2 Mn at 1.90 Å (180° apart) and 4 Ca at 2.45 Å", "N2": "3 Mn (2 at 1.98 and 1 at 2.07 Å) and 3 Ca (1 at 2.40 and 2 at 2.56 Å)"}, "shortest_distances_of_other_pairs_Å": {"Ca–Mn": 3.01, "Ca–Ca": 3.25}, "lowest_mixture_of_other_formulas": [{"formula": "CaMn3N3", "space_group": "P2_1/m", "share_of_atoms": 0.5, "formation_energy_eV_per_atom": -0.773, "structure_is_from": "Alexandria"}, {"formula": "Ca3MnN3", "space_group": "Cmcm", "share_of_atoms": 0.5, "formation_energy_eV_per_atom": -1.044, "structure_is_from": "the Materials Project"}], "energy_above_that_mixture_meV_per_atom": 10}, "structure": {"cell": {"a": 10.729, "b": 3.254, "c": 5.572, "beta": 106.84}, "sites": [["Ca", "4i", 0.3859, 0, 0.6851], ["Mn", "4i", 0.1511, 0, 0.8863], ["N", "2a", 0, 0, 0], ["N", "4i", 0.2837, 0, 0.2407]], "relaxed_in": "r²SCAN", "before_relaxation": {"source": "a calculated one, made by putting other elements into a structure from the Materials Project or the Crystallography Open Database and relaxing it with the learned potential PET-OMat", "space_group": "C2/m", "cell": {"a": 10.21, "b": 3.268, "c": 5.571, "beta": 104.83}, "sites": [["Ca", "4i", 0.3937, 0, 0.6775], ["Mn", "4i", 0.1588, 0, 0.9053], ["N", "2a", 0, 0, 0], ["N", "4i", 0.2867, 0, 0.2381]]}}, "notes_on_the_results": {"notes": ["Through its 5 N, Ca shares edges with 5 Ca and 3 Mn, and corners with 2 Ca (Ca–N–Ca 180°) and 7 Mn. Through its 4 N, Mn shares edges with 3 Ca and 2 Mn, and corners with 7 Ca and 3 Mn (Mn–N–Mn 110 to 180°).", "The relaxed crystal is itself among the listed phases, one from Alexandria.", "Its electrons could fill whole bands, but these overlap the next by at least 1.81 eV.", "Without a U, r²SCAN may turn an insulating nitride with moments into a metal: in our tests HSE06 opened a gap of over 0.3 eV in 12 of 40 such metals."]}, "run_times": {"relaxation_and_ground_state": ["The learned potential PET-OMat, first guess at the structure, which DFT may not use (7 atoms): 7 s on 4 vCPUs (AMD EPYC).", "r²SCAN single point (7 atoms, 120 k-points, spin-polarised): 9 s on 4 vCPUs (AMD EPYC).", "r²SCAN single point, 17 runs (spin-polarised): from 7 s (7 atoms, 512 k-points, light settings) to 17 s (14 atoms, 280 k-points, light settings) on 16 vCPUs (AMD EPYC), summing to 3.0 min.", "r²SCAN relaxation, 7 runs (spin-polarised): from 10 s (7 atoms, 432 k-points, 2 steps) to 30 s (14 atoms, 240 k-points, 8 steps) on 16 vCPUs (AMD EPYC), summing to 2.3 min.", "r²SCAN single point with band energies (7 atoms, 972 k-points, bands at 614 k-points, spin-polarised): 24 s on 16 vCPUs (AMD EPYC).", "Together these used 92 vCPU-minutes."]}}